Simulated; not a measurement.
{"formula": "BaSnS3", "space_group": "Pnma", "property": "point defect", "of": {"defect": "Sb on Sn's site"}, "method": {"name": "DD-RSH-CAM supercell at one k-point, with the atoms held where r²SCAN+rVV10 left them after a search in PBEsol, and corrected for its size", "program": "VASP 6.6.1, with our DFT code for the band gap and the permittivities, and pydefect 0.10.1 for the correction", "known_error": "Seventeen donors' levels were 0.19 eV from measured ones on average, but the six deeper than 0.1 eV were 0.4 off and the worst 1.7."}, "notes": ["Charges from +1 to −1 were calculated, in a supercell of 80 atoms whose images lie 11.6 Å apart. There, at one mean-value k-point, away from Γ, VASP relaxed eleven defect structures with PBEsol, and then, with r²SCAN+rVV10, the best at each charge that the defect held. A relaxation stops, often at its first step in the second functional, once it is predicted to gain under 4 meV more in the first or 8 meV in the second, and that gain is counted. One that runs out of steps may have up to 50 meV left. The size correction (after Kumagai and Oba) uses a static permittivity of 12 to 20 by axis.", "Only the nearest neighbours are listed, so longer bonds may be left out.", "The remaining notes are on the crystal's structure and ground state.", "The gap in r²SCAN+rVV10 is typically 20 to 30% too narrow, by our tests."], "caution": "Some of these results are doubtful; see the notes after them.", "structure": {"cell": {"a": 8.533, "b": 3.933, "c": 14.56}, "sites": [["Ba", "4c", 0.0775, 0.25, 0.174], ["Sn", "4c", 0.3322, 0.25, 0.9427], ["S", "4c", 0.21, 0.25, 0.7903], ["S", "4c", 0.3387, 0.25, 0.5025], ["S", "4c", 0.4719, 0.25, 0.1011]], "relaxed_in": "r²SCAN+rVV10", "starting_structure": "a calculated one from the Materials Project"}, "values": {"host_band_gap_eV": 2.02, "stable_charges": null, "transition_levels": [{"charges": "+1/-1", "above_valence_band_eV": null, "below_conduction_band_eV": null}]}, "ground_state": {"method": "r²SCAN+rVV10", "program": "our DFT code", "energy_above_hull_meV_per_atom": 0, "magnetic_order": "none"}, "notes_on_the_results": {"notes": ["VASP then ran DD-RSH-CAM on two of the defect's structures and on the perfect cell, with the atoms held. Those are the states that were stable in r²SCAN or might become so, and the hybrid hasn't tested any other charge. The valence-band top is the perfect cell's highest level, moved by r²SCAN's step from its k-point to the true top, and the gap of 2.0 eV is DD-RSH-CAM's by our DFT code. These values leave out spin–orbit coupling, which hardly changes the ground state's gap. DD-RSH-CAM's share of exact exchange falls from 100% at short range to 15% at long range, which is the inverse of the crystal's electronic permittivity, and is half way between at 0.4 Å.", "As the Fermi level rises through the gap, the defect's charge seems to go from +1 to −1. (+1/−1) isn't settled: at a charge of 0, the search for a trapped electron found only one that has at most a quarter of its orbital on any one atom, and whose depth this method can't give. Such a carrier can still be a small polaron that one atom shares with its neighbours. By r²SCAN or r²SCAN+rVV10, with the self-interaction taken out, most that we examined had over two thirds of their orbital on seven atoms. Whatever that state's energy, the charges +1 and −1 cross 1.35 eV above the valence-band top and 0.68 eV below the conduction-band bottom, so the donor level is at least that deep. The charge of −1 may not be stable at all, since the state at a charge of 0 may lie lower.", "Counting from the valence-band top, the study from r²SCAN+rVV10's energies, in HSE06's gap of 1.7 eV, has (+1/−1) unsettled at 1.06 eV. Not all of that study's levels are settled.", "At a charge of +1, it has 6 S at 2.42 to 2.62 Å, where Sn had 6 S at 2.45 to 2.66 Å. At a charge of −1, it has 6 S at 2.52 to 2.84 Å, where Sn had 6 S at 2.45 to 2.66 Å."]}, "run_times": {"this_property": ["Our DFT code, r²SCAN DFPT permittivity and Born charges with their ground state (20 atoms, 48 k-points, further k-points of its own for the field's response): 30 s on 16 vCPUs (AMD EPYC).", "Our DFT code, RPA@r²SCAN dielectric matrix at one q-point with its ground state (20 atoms, 2 k-points, 2,038 empty bands, 150 eV screening cutoff): 1.7 min on 16 vCPUs (AMD EPYC).", "Our DFT code, DD-RSH-CAM single point (20 atoms, 32 k-points): 1.9 min on 32 vCPUs (Intel Xeon).", "Our DFT code, DD-RSH-CAM's screened stand-in single point with band energies (20 atoms, 32 k-points, bands at 4 k-points): 3.8 min on 32 vCPUs (Intel Xeon).", "Our DFT code, r²SCAN single point, 2 runs (20 atoms): 16 s (20 k-points) and 21 s (84 k-points) on 4 vCPUs (AMD EPYC).", "Our DFT code, r²SCAN single point with band energies, 2 runs (20 atoms, 20 k-points): 7 s (bands at 25 k-points) and 12 s (bands at 46 k-points) on 16 vCPUs (AMD EPYC).", "Our DFT code, r²SCAN single point with band energies (20 atoms, 20 k-points, bands at 7 k-points): 9 s on 4 vCPUs (AMD EPYC).", "Our DFT code, HSE06 single point with band energies (20 atoms, 32 k-points, bands at 4 k-points): 2.7 min on 32 vCPUs (AMD EPYC).", "Our DFT code, r²SCAN single point with band energies (20 atoms, 42 k-points, bands at 4 k-points): 19 s on 4 vCPUs (AMD EPYC).", "Our DFT code, r²SCAN DFPT Γ-point phonons, permittivity and Born charges with their ground state (20 atoms, 48 k-points, further k-points of its own for the field's response): 87 s on 16 vCPUs (AMD EPYC).", "pydefect, finite-size charge corrections, 18 runs: 2 to 4 s each on 4 vCPUs, summing to 46 s.", "Its runs, timed or not, include those on the perfect crystal, and the semilocal search for the defect's structures."]}}